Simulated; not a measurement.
{"formula": "TlSc2PuO8", "space_group": "Cmmm", "property": "effective masses", "method": {"name": "r²SCAN without spin–orbit coupling or phonons, as the bare bands' conductivity masses, averaged over each edge's carriers at 300 K", "program": "The DFT code and BoltzTraP2 26.3.1", "known_error": "We have no test on magnets or on bands as narrow as its electrons', whose masses depend strongly on the functional, and whose real carriers often hop as small polarons."}, "notes": ["A carrier's mass is the harmonic mean over directions.", "The distance to the next band is the least at one k-point, among the states within 0.1 eV of the edge.", "The masses are averaged over magnetic domains.", "The moments are held in their order, which a real crystal may have lost at 300 K. Another order, even of nearly the same energy, can halve or double a heavy mass.", "In reality an actinide's 5f bands are much changed by spin–orbit coupling and by correlation, which are left out, so the figures for any edge that is made of them are only a rough guide.", "The remaining notes are on the crystal's structure and ground state.", "A partly filled 5f shell has several states in r²SCAN, and a calculation can end in one that is up to 0.1 eV per atom above the lowest, with another gap and another ranking of the magnetic orders.", "r²SCAN puts the filled 5f levels of plutonium too high and the empty ones too low, so the real gap may be much wider than r²SCAN's, as it was by 1.5 to 2 eV in our tests of three dioxides.", "With spin–orbit coupling a gap in r²SCAN is usually too narrow, so it needn't be nearer the real one than the gap without.", "r²SCAN can choose the wrong magnetic order, or give one to a crystal that really has none."], "caution": "Some of these results are doubtful; see the notes after them.", "values": {"electron_mass_mₑ": 15, "electron_masses_by_direction_mₑ": {"along c": 6.7, "along a": 39, "along b": 40}, "electron_density_of_states_mass_mₑ": 9.6, "effective_density_of_conduction_states_at_300_K_per_cm3": 7.4e+20, "distance_to_the_next_conduction_band_of_its_spin_eV": 0.06, "hole_mass_mₑ": 1.3, "hole_masses_by_direction_mₑ": {"along c": 1.0, "along b": 1.2, "along a": 2.2}, "hole_density_of_states_mass_mₑ": 1.4, "effective_density_of_valence_states_at_300_K_per_cm3": 4e+19, "distance_to_the_next_valence_band_of_its_spin_eV": 0.25}, "structure": {"cell": {"a": 6.682, "b": 6.953, "c": 6.746}, "sites": [["Tl", "2a", 0, 0, 0], ["Sc", "4l", 0, 0.5, 0.243], ["Pu", "2d", 0, 0, 0.5], ["O", "4g", 0.3104, 0, 0], ["O", "4h", 0.2973, 0, 0.5], ["O", "8n", 0, 0.1997, 0.2849]], "relaxed_in": "r²SCAN", "starting_structure": "a calculated one from the Alexandria database"}, "ground_state": {"method": "r²SCAN", "program": "dft", "energy_above_hull_meV_per_atom": 80, "magnetic_order": "antiferromagnetic"}, "notes_on_the_results": {"notes": ["The gap of these bands, 1.46 eV, is well under HSE06's, 2.52, so their edges may be other states than the real ones, or have other shapes.", "The magnetic cell is twice as large as the crystal's primitive cell. That folds the bands, so the next band can be the same one, brought from another wavevector.", "The remaining notes are on the crystal's structure and ground state.", "The ground state's moments on plutonium are the spins alone, without the orbital moments that spin–orbit coupling brings. The real moments on plutonium, and their order, may be quite different, or they may vanish."]}, "run_times": {"this_property": ["r²SCAN single point with band energies, 5 runs (24 atoms, 128 k-points, spin-polarised): from 40 s (bands at 233 k-points) to 73 s (bands at 57 k-points) on 16 vCPUs, summing to 4.2 min.", "BoltzTraP2, band interpolation and Boltzmann transport (24 atoms, 20 bands, 526 irreducible k-points): 7 s on 4 vCPUs (AMD EPYC).", "Together these used 67 vCPU-minutes."]}}